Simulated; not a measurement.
{"formula": "LaGdHf2O7", "space_group": "Imma", "property": "vacancy", "of": {"defect": "O vacancy", "site": ["O", "4e", 0, 0.25, 0.8326], "charge": 0}, "method": {"name": "r²SCAN supercell, relaxed in a fixed cell", "program": "dft", "known_error": "In 25 pure metals the vacancy's energy was 0.3 eV from the measured one on average and up to 1.1 eV off, and O's in twelve oxides 0.8 eV and up to 1.9; no alloy or metallic compound was checked, and of magnetic compounds only two oxides, whose O vacancies were 0.3 and 0.9 eV too high."}, "notes": ["It is in an antiferromagnetic supercell of 88 atoms that repeats every 10.7 Å.", "In the compound the chemical potential of O is at most its element's, and wherever it is lower, the vacancy costs less by as much.", "Only the neutral defect was calculated, though in a crystal with a gap a charged one may cost less.", "An element's sites are numbered in the order in which the structure lists them.", "The values leave out spin–orbit coupling.", "The remaining notes are on the crystal's structure and ground state.", "The gap in r²SCAN is typically 20 to 30% too narrow, by our tests.", "With spin–orbit coupling a gap in r²SCAN is usually too narrow, so it needn't be nearer the real one than the gap without.", "r²SCAN can choose the wrong magnetic order, or give one to a crystal that really has none."], "values": {"formation_energy_with_its_atom_put_in_its_element_eV": 6.26, "the_same_with_no_atom_moved_eV": 6.73, "element_as": "O₂ molecules", "change_of_net_moment_muB": 0.0}, "structure": {"cell": {"a": 7.529, "b": 7.537, "c": 10.665}, "sites": [["La", "4c", 0.25, 0.25, 0.25], ["Gd", "4a", 0, 0, 0], ["Hf", "4b", 0, 0, 0.5], ["Hf", "4d", 0.25, 0.25, 0.75], ["O", "4e", 0, 0.25, 0.1163], ["O", "4e", 0, 0.25, 0.4178], ["O", "4e", 0, 0.25, 0.8326], ["O", "16j", 0.2095, 0.0435, 0.6236]], "relaxed_in": "r²SCAN", "starting_structure": "a guess, made by putting other elements into another crystal's structure, and relaxing or resizing it with learned potentials"}, "ground_state": {"method": "r²SCAN", "program": "dft", "energy_above_hull_meV_per_atom": 1, "magnetic_order": "antiferromagnetic"}, "notes_on_the_results": {"notes": ["Of the sites that DFT relaxed, the cheapest is O3.", "Relaxing moves the nearest atoms: 2 Hf by 0.03 Å outwards.", "The crystal's gap in r²SCAN is 4.27 eV, and the vacancy leaves 2.0 electrons in it, about 2.8 eV above the valence band.", "The vacancy is set against the supercell relaxed without it, which lies 0.07 eV under the undistorted crystal. A learned potential (PET-OMat) gave DFT its first guesses. It finds the crystal itself ready to distort, as DFT does, so it didn't look for other minima, and one may be lower. Also relaxed: O4 from the undistorted crystal, 0.20 eV higher (its largest move is Gd's 0.36 Å and its highest filled level lies about 2.8 eV above the valence band); O4 from its first guess, 0.64 eV higher (its largest move is O's 1.77 Å, its shortest new contact is Hf–O at 2.26 Å and its highest filled level lies about 3.4 eV above the valence band). Further sites were relaxed only with that potential, which can't rule out O2 and O1."]}, "run_times": {"this_property": ["The learned potential PET-OMat, relaxations of a supercell with a vacancy (87 atoms, 4 defect positions): 2.8 min on 16 vCPUs (AMD EPYC).", "r²SCAN relaxation in a fixed cell, 4 runs (4 k-points, spin-polarised): from 1.7 min (88 atoms, 6 steps) to 5.3 min (87 atoms, 10 steps) on 16 vCPUs, summing to 13 min.", "r²SCAN single point, 5 runs (spin-polarised): from 27 s (22 atoms, 64 k-points) to 3.1 min (88 atoms, 16 k-points) on 16 vCPUs, summing to 7.4 min.", "r²SCAN single point (22 atoms, 16 k-points, spin-polarised): 23 s on 4 vCPUs (Intel Xeon).", "Together these used 6.1 vCPU-hours.", "Its runs, timed or not, include those on the perfect crystal, but not any shared ones behind its element's energy."]}}